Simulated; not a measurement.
{"material": "amorphous Si₄₀Ge₂₁Te₃₉", "nominal_atomic_percent": {"Ge": 21.0, "Si": 40.0, "Te": 39.0}, "how_its_cells_were_made": "A learned potential (a NEP) cooled 6 melts of about 100 atoms (starting temperature 1200 K) at 0.7 K/ps, under 0.3 GPa, and another, PET-MAD, annealed them. VASP, in r²SCAN+rVV10 without spin, then relaxed each glass's atoms and volume at 0 K. The melts were cooled under a load, which was chosen to bring six trial glasses near their measured densities. So fast a quench leaves more disorder than a real glass has, and the composition may really crystallise or unmix.", "cell": "Number 6 of 6. One cell's values scatter about the glass's.", "atoms_in_the_cell": {"Ge": 21, "Si": 40, "Te": 39}, "structure": {"method": "A learned potential's quench, last relaxed in r²SCAN+rVV10 by our DFT code.", "cubic_cell_side_angstrom": 14.084, "positions_angstrom": {"Ge": [[6.29, 7.89, 8.69], [11.26, 2.69, 2.16], [5.02, 7.85, 3.04], [8.87, 8.72, 4.66], [12.94, 5.47, 12.3], [8.96, 3.3, 1.46], [2.78, 1.66, 4.13], [3.19, 11.73, 10.25], [2.31, 6.73, 9.72], [0.15, 3.94, 8.71], [1.61, 6.2, 3.31], [8.32, 9.18, 8.48], [3.41, 8.83, 1.46], [5.46, 5.35, 10.61], [2.39, 13.37, 4.46], [11.68, 13.0, 8.36], [7.14, 7.33, 1.86], [12.36, 0.53, 1.55], [6.98, 8.44, 12.21], [10.86, 9.53, 0.75], [13.58, 9.27, 0.62]], "Si": [[10.96, 11.43, 6.7], [9.26, 1.24, 4.8], [12.41, 2.45, 8.81], [12.84, 13.37, 3.64], [11.3, 2.31, 4.52], [0.61, 4.06, 2.58], [1.41, 12.74, 0.95], [3.57, 2.25, 1.93], [1.55, 2.71, 0.8], [10.36, 3.23, 7.92], [3.99, 3.8, 9.42], [0.36, 0.71, 0.3], [13.18, 1.11, 5.15], [1.2, 8.46, 2.25], [8.57, 9.62, 10.83], [13.42, 12.39, 11.9], [0.72, 2.78, 4.62], [7.66, 11.77, 10.78], [3.45, 4.04, 7.1], [6.36, 10.12, 13.78], [7.79, 6.71, 13.65], [0.73, 12.22, 3.17], [1.58, 0.89, 10.45], [11.12, 11.89, 4.38], [1.89, 3.18, 10.28], [13.15, 0.64, 7.47], [4.13, 10.63, 0.07], [1.16, 4.21, 6.5], [3.77, 12.65, 1.25], [13.95, 0.59, 12.02], [0.96, 13.78, 8.49], [4.63, 5.73, 6.07], [2.74, 10.39, 12.27], [0.71, 11.09, 13.44], [7.1, 5.59, 8.84], [5.18, 7.8, 10.8], [3.96, 5.88, 3.81], [11.07, 12.31, 12.07], [4.62, 7.88, 6.99], [2.94, 8.12, 11.65]], "Te": [[8.86, 6.32, 3.47], [10.29, 6.84, 13.88], [8.9, 13.01, 3.81], [5.69, 11.85, 9.24], [0.52, 6.52, 5.67], [8.93, 1.43, 13.77], [6.85, 4.51, 12.77], [12.53, 4.93, 1.69], [7.04, 4.91, 6.4], [3.29, 13.89, 11.98], [2.6, 8.9, 8.15], [8.95, 1.18, 7.32], [13.87, 11.63, 9.44], [5.54, 1.52, 11.91], [5.69, 9.22, 5.16], [9.48, 13.55, 10.48], [4.94, 4.38, 2.01], [4.52, 12.17, 3.62], [9.87, 7.57, 7.04], [3.64, 6.88, 13.8], [11.93, 1.99, 11.3], [9.38, 4.73, 9.72], [5.54, 1.8, 9.18], [7.2, 12.39, 13.15], [10.42, 13.08, 0.43], [7.5, 2.5, 3.59], [10.93, 9.83, 11.63], [12.06, 9.29, 7.41], [14.0, 7.89, 12.54], [4.59, 2.11, 5.89], [11.16, 4.45, 5.83], [2.69, 12.71, 7.0], [13.6, 6.31, 9.6], [7.75, 9.91, 1.78], [1.06, 9.96, 4.31], [8.42, 11.31, 7.0], [11.4, 9.48, 3.55], [5.27, 0.63, 0.96], [1.55, 4.19, 12.67]]}}, "density": {"method": "The volume that VASP's r²SCAN+rVV10 gave after the learned potential's quench.", "known_error": "It was about 4% under the measured density in 32 chalcogenide glasses and films.", "g_per_cm3": 4.53}, "thermal_conductivity": {"method": "Calculated by the harmonic theory of Allen and Feldman, in r²SCAN+rVV10 without spin, by our plane-wave PAW DFT code. That relaxed the cell's atoms again at its volume, to 0.003 eV/Å, and found its force constants by perturbation theory, at 300 eV and Γ. They were interpolated to 4×4×4 wavevectors. The long-ranged forces of the Born charges are left out in this cell, where the filled and empty levels at that k-point, which may be a defect's, lie within 0.5 eV, and the levels there are smeared by 0.05 eV. A mode's diffusivity sums its couplings to the others by the heat flux, and we gave that sum's delta function a Gaussian's standard deviation of 0.49 meV, which is four spacings of the lower half of the modes. The modes have Bose–Einstein statistics, and the structure is frozen at every temperature. Anharmonicity, the long free paths of sound waves, any electrons' heat and a film's interfaces are left out.", "known_error": "It usually reads low, and it failed its check on changes. For about 35 chalcogenide glasses and films at room temperature, it gave a median of about 0.75 of the measured value, and 0.6 to 1.15 for eight in ten. Most bulk selenides read about 0.7, as did Ge₂Sb₂Te₅, the best-measured film, while one laboratory's films and two Te-rich glasses mostly read high. It followed the changes among bulk Ge–Ga–Se glasses, but among like tellurides it did worse than assuming none. Other temperatures are unchecked, and many such glasses soften or crystallise below 600 K.", "at_300_k_w_per_m_k": 0.18, "along_x_y_and_z_at_300_k_w_per_m_k": [0.153, 0.169, 0.217], "by_temperature_w_per_m_k": {"100 K": 0.154, "150 K": 0.168, "200 K": 0.174, "250 K": 0.178, "300 K": 0.18, "400 K": 0.182, "500 K": 0.183, "600 K": 0.184}}, "run_times": ["r²SCAN+rVV10 relaxation, perturbation theory and Allen–Feldman sums in our DFT code (100 atoms): 651 s on 16 vCPUs (AMD EPYC)."]}